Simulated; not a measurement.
{"formula": "AcBeGeH", "space_group": "P3m1", "property": "orbital make-up of the electronic states", "method": {"name": "r²SCAN, with Löwdin's projections of the states", "program": "our DFT code", "known_error": "In our tests on 61 crystals, our DFT code and VASP agreed within 0.05 eV on a centre and 1 point on a share nine times in ten, but another choice of orbitals often changes a share by 10 to 60% of itself, and typically moves a centre by 0.1 eV, or by 0.3 for an early metal's d and 0.7 for a metal's p."}, "notes": ["Our DFT code projects the states on free atoms' orbitals, made orthogonal by Löwdin's method, and our own script averages over energy, so counts and shares are approximate.", "A shell's centre is the mean energy of the middle 80% of its filled states, over all its element's atoms, and its marks are the means around their 10% and 90% points. Its count includes its share of the bonds, so a formally empty shell has one too.", "Energies are from the valence-band top, and states are counted down to −12 eV, or −17 for Ac 6d, Ge 4s and Ge 4p. A shell may have gaps between its marks, so its centre is a mean and needn't be a level. Weight in a distant band can pull a mark far out, and the centre too.", "The shares of the highest filled and the lowest empty state are means over any states that are degenerate with them. Those within 0.3 eV can differ, since a flatter band nearby can outweigh that state.", "The rest of the states lies in shells that aren't named, such as most elements' outer s, or in no orbital, as between the atoms. Most metals' empty p shells aren't projected on, so their neighbours' counts and shares take in part of that weight.", "The d shell of Ac is wide enough to take in part of the neighbours' states, so its weight in the filled states can be too high.", "The f shell of Ac is empty in the free atom, so its count is mixed in from other states, and its weight in the filled states depends much on the projection.", "r²SCAN puts the empty f levels of Ac too low, so their share of the lowest empty states can be too high.", "The values leave out spin–orbit coupling.", "The remaining notes are on the crystal's structure and ground state.", "With spin–orbit coupling a gap in r²SCAN is usually too narrow, so it needn't be nearer the real one than the gap without."], "values": {"filled_shells": {"Ac 6d": {"electrons_per_atom": 2.0, "centre_eV": -3.0, "lower_mark_eV": -7.9, "upper_mark_eV": -0.8}, "Ac 5f": {"electrons_per_atom": 0.4, "centre_eV": -2.75, "lower_mark_eV": -7.1, "upper_mark_eV": -0.6}, "Ge 4s": {"electrons_per_atom": 1.1, "centre_eV": -8.0, "lower_mark_eV": -8.9, "upper_mark_eV": -5.7}, "Ge 4p": {"electrons_per_atom": 2.9, "centre_eV": -1.71, "lower_mark_eV": -5.3, "upper_mark_eV": -0.7}, "H 1s": {"electrons_per_atom": 0.9, "centre_eV": -5.14, "lower_mark_eV": -6.2, "upper_mark_eV": -2.1}}, "shares_within_0.3_eV_of_the_valence_band_top_percent": {"Ge 4p": 53, "Ac 5f": 12, "Ac 6d": 12, "H 1s": 3, "the rest": 19}, "shares_within_0.3_eV_of_the_conduction_band_bottom_percent": {"Ac 6d": 50, "Ac 5f": 13, "Ge 4p": 9, "H 1s": 2, "Ge 4s": 1, "the rest": 24}, "shares_of_the_highest_filled_state_percent": {"Ge 4p": 59, "Ac 5f": 14, "Ac 6d": 4, "the rest": 23}, "shares_of_the_lowest_empty_state_percent": {"Ac 6d": 48, "Ac 5f": 13, "Ge 4p": 11, "H 1s": 2, "Ge 4s": 1, "the rest": 26}}, "structure": {"cell": {"a": 4.192, "c": 4.604}, "sites": [["Ac", "1a", 0, 0, 0], ["Be", "1b", "1/3", "2/3", 0.4524], ["Ge", "1c", "2/3", "1/3", 0.524], ["H", "1b", "1/3", "2/3", 0.1268]], "relaxed_in": "r²SCAN", "starting_structure": "a calculated one from the Alexandria database"}, "ground_state": {"method": "r²SCAN", "program": "our DFT code", "energy_above_hull_meV_per_atom": 0, "magnetic_order": "none"}, "notes_on_the_results": {"notes": ["The remaining notes are on the crystal's structure and ground state.", "At its size, the gap in r²SCAN is typically 20 to 40% too narrow, by our tests, and can be under half the real one."]}, "run_times": {"this_property": ["Our DFT code, r²SCAN single point with density of states (4 atoms, 448 k-points, 2,700-point k-mesh for the density of states): 15 s on 4 vCPUs (AMD EPYC)."]}}